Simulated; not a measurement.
{"formula": "Mn2PtI8", "space_group": "C2/m", "property": "Bader charges", "method": {"name": "r²SCAN+U+rVV10 (U = 1.7 eV on Mn), with Bader's analysis of the density", "program": "our DFT code", "known_error": "In our tests on over 100 crystals, our DFT code's and VASP's mean charges of an element differed by 0.01 e in the median, and by about 0.3 e at most, in perchlorates, where our DFT code's match a calculation with all the electrons."}, "notes": ["Sites are numbered by element in the order of the structure's list, and are given only where an element's atoms differ by 0.05 e or more.", "A Bader charge is not an oxidation state: in a salt it's usually smaller, and in an alloy it also counts how the atoms share the space.", "Our own script averages the atoms' charges, and gives any maximum of the density on a bond between two like atoms of a non-metal or metalloid to those atoms.", "The values leave out spin–orbit coupling.", "The remaining notes are on the crystal's structure and ground state.", "In our tests on five chlorides and bromides, the gap in r²SCAN with a U was up to 1.5 eV too narrow.", "With spin–orbit coupling a gap in r²SCAN+U+rVV10 is usually too narrow, so it needn't be nearer the real one than the gap without.", "r²SCAN+U+rVV10 can choose the wrong magnetic order, or give one to a crystal that really has none."], "caution": "The crystal's structure or ground state is in some doubt; see the notes after the results.", "structure": {"cell": {"a": 14.56, "b": 8.005, "c": 7.1, "beta": 92.24}, "sites": [["Mn", "4i", 0.1554, 0, 0.4563], ["Pt", "2a", 0, 0, 0], ["I", "4i", 0.1656, 0, 0.8419], ["I", "4i", 0.3328, 0, 0.3851], ["I", "8j", 0.0642, 0.2395, 0.2399]], "relaxed_in": "r²SCAN+U+rVV10 (U = 1.7 eV on Mn)", "starting_structure": "a calculated one from the Alexandria database"}, "values": {"mean_charges_e": {"Mn": 1.16, "Pt": 0.1, "I": -0.3}, "charges_of_unlike_sites_e": {"I1": -0.23, "I2": -0.52, "I3": -0.23}, "mean_basin_volumes_Å3": {"Mn": 16.0, "Pt": 18.9, "I": 45.0}}, "ground_state": {"method": "r²SCAN+U+rVV10", "program": "our DFT code", "energy_above_hull_meV_per_atom": 66, "magnetic_order": "antiferromagnetic"}, "notes_on_the_results": {"notes": ["The remaining notes are on the crystal's structure and ground state.", "The ground state's band edges weren't searched for again with spin–orbit coupling, so its gap with that may be too wide."]}, "run_times": {"this_property": ["Our DFT code, r²SCAN+U+rVV10 single point with Bader charges (22 atoms, 72 k-points, spin-polarised): 73 s on 16 vCPUs (AMD EPYC)."]}}